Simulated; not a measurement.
{"formula": "Y3ZrP4", "space_group": "Cmmm", "property": "orbital make-up of the electronic states", "method": {"name": "r²SCAN, with Löwdin's projections of the states", "program": "our DFT code", "known_error": "In our tests on 61 crystals, our DFT code and VASP agreed within 0.05 eV on a centre and 1 point on a share nine times in ten, but another choice of orbitals often changes a share by 10 to 60% of itself, and typically moves a centre by 0.1 eV, or by 0.3 for an early metal's d and 0.7 for a metal's p."}, "notes": ["Our DFT code projects the states on free atoms' orbitals, made orthogonal by Löwdin's method, and our own script averages over energy, so counts and shares are approximate.", "A shell's centre is the mean energy of the middle 80% of its filled states, over all its element's atoms, and its marks are the means around their 10% and 90% points. Its count includes its share of the bonds, so a formally empty shell has one too.", "Energies are from the Fermi level, and states are counted down to −17 eV. A shell may have gaps between its marks, so its centre is a mean and needn't be a level. Weight in a distant band can pull a mark far out, and the centre too.", "Densities of states are of both spins, and are converged to about 5%, except beside narrow peaks and in dips. Those at the Fermi level are averaged over about 0.1 eV, so beside a steep edge they take in its tail.", "The rest of the states lies in shells that aren't named, such as most elements' outer s, or in no orbital, as between the atoms. Most metals' empty p shells aren't projected on, so their neighbours' counts and shares take in part of that weight.", "The d shell of Y is wide enough to take in part of the neighbours' states, so its weight in the filled states and at the Fermi level can be too high."], "structure": {"cell": {"a": 7.9, "b": 11.123, "c": 3.928}, "sites": [["Y", "2a", 0, 0, 0], ["Y", "4f", 0.25, 0.25, 0.5], ["Zr", "2b", 0.5, 0, 0], ["P", "4h", 0.2612, 0, 0.5], ["P", "4i", 0, 0.2562, 0]], "relaxed_in": "r²SCAN", "starting_structure": "a calculated one from the Alexandria database"}, "values": {"filled_shells": {"Y 4d": {"electrons_per_atom": 2.0, "centre_eV": null, "lower_mark_eV": null, "upper_mark_eV": -1.4}, "Zr 4d": {"electrons_per_atom": 2.8, "centre_eV": null, "lower_mark_eV": null, "upper_mark_eV": -1.1}, "P 3p": {"electrons_per_atom": 3.9, "centre_eV": -3.12, "lower_mark_eV": -4.5, "upper_mark_eV": -1.9}}, "states_at_the_fermi_level_per_eV_per_atom": 0.21, "mean_states_per_eV_per_atom_in_ranges_from_the_fermi_level": {"−1.5 to 0 eV": 0.13, "−0.3 to 0 eV": 0.18, "0 to 0.3 eV": 0.28, "0 to 1.5 eV": 0.4}, "shares_at_the_fermi_level_percent": {"Y 4d": 41, "Zr 4d": 33, "P 3p": 20, "the rest": 6}, "states_at_the_fermi_level_per_eV_per_atom_of_its_element": {"Y 4d": 0.22, "Zr 4d": 0.55, "P 3p": 0.082}}, "ground_state": {"method": "r²SCAN", "program": "our DFT code", "energy_above_hull_meV_per_atom": 12, "magnetic_order": "none"}, "notes_on_the_results": {"notes": ["Part of Y 4d lies far down, among the s bands, which pull its lower mark down to −9.7 eV, and can pull its centre too, which comes out at −3.58 eV, so neither is given as a value.", "Part of Zr 4d lies far down, among the s bands, which pull its lower mark down to −7.8 eV, and can pull its centre too, which comes out at −3.29 eV, so neither is given as a value.", "Within 1.5 eV of the Fermi level the density of states, per eV and atom and averaged over about 0.1 eV, is highest (0.51) at +1.10 eV. Within 1.5 eV of the Fermi level it is lowest (0.088) at −0.95 eV."]}, "run_times": {"this_property": ["Our DFT code, r²SCAN single point with density of states (8 atoms, 324 k-points, 1,700-point k-mesh for the density of states): 11 s on 16 vCPUs (AMD EPYC)."]}}